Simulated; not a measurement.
{"formula": "MgCr2S4", "space_group": "Fd-3m", "property": "effective masses", "method": {"name": "r²SCAN without spin–orbit coupling or phonons, as the bare bands' conductivity masses, averaged over each edge's carriers at 300 K", "program": "The DFT code and BoltzTraP2 26.3.1", "known_error": "We have no test on magnets or on bands as narrow as its holes', whose masses depend strongly on the functional, and whose real carriers often hop as small polarons."}, "notes": ["The distance to the next band is the least at one k-point, among the states within 0.1 eV of the edge.", "A density-of-states mass is that of one band with both spins which would hold as many carriers.", "The moments are held in their order, which a real crystal may have lost at 300 K. Another order, even of nearly the same energy, can halve or double a heavy mass.", "Coordinates of k are in the reciprocal axes of the conventional cell.", "The remaining notes are on the crystal's structure and ground state.", "r²SCAN can choose the wrong magnetic order, or give one to a crystal that really has none."], "caution": "Some of these results are doubtful; see the notes after them.", "structure": {"origin_choice": 2, "cell": {"a": 10.179}, "sites": [["Mg", "8a", 0.125, 0.125, 0.125], ["Cr", "16d", 0.5, 0.5, 0.5], ["S", "32e", 0.2626, 0.2626, 0.2626]], "relaxed_in": "r²SCAN", "starting_structure": "a calculated one from the Materials Project"}, "values": {"electron_mass_mₑ": 0.77, "electron_density_of_states_mass_mₑ": 1.8, "effective_density_of_conduction_states_at_300_K_per_cm3": 6e+19, "conduction_bottom_at": "X", "distance_to_the_next_conduction_band_of_its_spin_eV": 0.0, "distance_to_the_conduction_bottom_of_the_other_spin_eV": 0.19, "hole_mass_mₑ": 3.7, "hole_density_of_states_mass_mₑ": 10, "effective_density_of_valence_states_at_300_K_per_cm3": 8.2e+20, "valence_top_at": "near k = (0.5, 0.5, 0)", "distance_to_the_next_valence_band_of_its_spin_eV": 0.0, "distance_to_the_valence_top_of_the_other_spin_eV": 0.21}, "ground_state": {"method": "r²SCAN", "program": "dft", "energy_above_hull_meV_per_atom": 0, "magnetic_order": "ferromagnetic"}, "notes_on_the_results": {"notes": ["Two bands of one spin meet at the conduction bottom.", "HSE06 puts the valence top at Γ, so the holes' masses may differ from these.", "The remaining notes are on the crystal's structure and ground state.", "Without a U, the gap in r²SCAN of a compound with moments on an open d shell can be several times too narrow."]}, "run_times": {"this_property": ["r²SCAN single point with band energies, 5 runs (14 atoms, 6×6×6 k-mesh, spin-polarised): from 10 s (bands at 16 k-points) to 40 s (bands at 320 k-points) on 16 vCPUs (AMD EPYC), summing to 1.9 min.", "r²SCAN single point with band energies (14 atoms, 6×6×6 k-mesh, bands at 1 k-point, spin-polarised): 13 s on 4 vCPUs (AMD EPYC).", "BoltzTraP2, band interpolation and Boltzmann transport (14 atoms, 16 bands, 316 irreducible k-points): 7 s on 4 vCPUs (AMD EPYC).", "Together these used 33 vCPU-minutes."]}}